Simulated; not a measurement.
{"formula": "CaPtCd", "space_group": "Pnma", "property": "optical response and colour of a metal", "method": {"name": "r²SCAN", "program": "dft", "known_error": "In our tests on 21 metals, its reflectance near 633 nm missed the measured one by 4 percentage points in the median, but by 19 to 28 in copper, TiN and AuAl₂, and in an earlier test by 38 in VN."}, "notes": ["The spectrum is that of independent particles, without local fields or spin–orbit coupling. The free electrons' damping isn't calculated, but taken as 0.1 eV. The transitions between bands are smeared by 0.1 eV, and their lifetimes, which would smooth peaks and dips, are left out.", "A reflectance is a flat surface's at normal incidence, and the colour is that of its mirror reflection in daylight. They and ε are means over polarisations. The film is free-standing and has that mean ε, and the sunlight is AM1.5G. The sphere is far smaller than the wavelength, and a value for a range is a mean over photon energy.", "The lowest plasmon is taken as the first energy at which ε₁ rises through zero with an ε₂ under 2, or under 5 if that zero is sharp. The strongest peak of energy loss can lie far higher. Over 8 eV ε₁ often grazes zero, so the plasmon can be many eV wide, and another zero could have counted. Its energy hasn't been tested against measurement."], "values": {"unscreened_plasma_energy_of_free_electrons_eV": 4.49, "least_unscreened_plasma_energy_over_polarisations_eV": 4.24, "polarisation_of_plasmon_and_onset": "none, as they are those of the mean ε", "lowest_plasmon_eV": 10.54, "interband_onset_eV": null, "reflectance_percent": {"450 nm": 53, "550 nm": 54, "633 nm": 57, "650 nm": 57}, "permittivity_at_633_nm": {"ε1": -4.4, "ε2": 16}, "interband_ε2": {"0.5 eV": 43, "0.75 eV": 39, "1 eV": 27, "1.25 eV": 21, "1.5 eV": 17, "2 eV": 15, "3 eV": 9.5, "5 eV": 3.6}, "plasmonic_quality_−ε1/ε2_at_633_nm": 0.28, "colour_CIELAB": {"L*": 78, "a*": 2, "b*": 2, "C*": 2}, "sunlight_absorbed_by_an_opaque_piece_percent": 40, "daylight_through_a_10_nm_film_percent": 31, "width_of_hyperbolic_range_eV": 0.0, "absorption_of_a_small_sphere_in_water_um2_per_um3": {"400 to 700 nm": 22, "700 to 1350 nm": 6.6}, "mean_interband_ε2_from_800_to_2500_nm": 29}, "structure": {"cell": {"a": 7.241, "b": 4.298, "c": 8.513}, "sites": [["Ca", "4c", 0.0348, 0.25, 0.1772], ["Pt", "4c", 0.2586, 0.25, 0.8723], ["Cd", "4c", 0.142, 0.25, 0.5633]], "relaxed_in": "r²SCAN", "starting_structure": "a calculated one from the Materials Project"}, "ground_state": {"method": "r²SCAN", "program": "dft", "energy_above_hull_meV_per_atom": 0, "magnetic_order": "none"}, "notes_on_the_results": {"notes": ["The free electrons' plasma energy is 4.49 eV (4.2 along a, 4.6 along b and 4.6 along c). The mean ε₁ first rises through zero at 7.35 eV, but with an ε₂ of 2.2 that is too damped to count as a plasmon. With such a loss a zero counts only if its width is under a fifth of its energy, and this one's width is 5.05 eV. The lowest zero that is sharp, or has little loss, is the plasmon at 10.54 eV. By axis, the lowest plasmons are: none under 8 eV (a zero at 1.46 eV is too damped) along a, none under 8 eV (a zero at 6.69 eV is too damped) along b and 7.85 eV along c.", "The mean ε₂ of the transitions between bands is already over 1 at 0.3 eV, the lowest energy that is looked at, so no onset is given. A clear window, in which it stays under 1 just above the plasmon, is looked for only where the plasmon lies under 5 eV.", "At 633 nm, depending on the polarisation, it reflects 55% along a, 54% along b and 61% along c, a contrast of 7 points.", "The absorption of a small sphere of it in water has no strong, clear peak between 0.5 and 5 eV, but rises to 141 μm² per μm³ by 5 eV. The sphere's plasmon needs ε₁ near −3.5 and a small ε₂.", "From 6.70 eV to 7.84 eV, ε₁ is negative for one polarisation and positive for another, and that is the widest of several such stretches. But to count as hyperbolic it has to be larger in size than ε₂ in both, and no such range is 0.05 eV wide. Within that stretch it comes nearest at 7.29 eV, where ε is −0.25 + 2.4i along a, 0.38 + 2.4i along b and −0.33 + 2.0i along c."]}, "run_times": {"this_property": ["r²SCAN single point with independent-particle optics (12 atoms, 250 k-points, 115 empty bands): 78 min on 4 vCPUs (AMD EPYC)."]}}